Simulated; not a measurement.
{"formula": "SrRu3O9", "space_group": "P2_1/m", "property": "phonon spectrum", "method": {"name": "harmonic phonons by finite displacements in r²SCAN", "program": "Our DFT code for the forces and phonopy 4.13 for the interpolation, with our own scripts for the force constants and sums", "known_error": "In our tests of r²SCAN, 11 of 136 crystals with a measured structure had an imaginary mode, and in 7 crystals whose lowest mode was at 20i to 73i cm⁻¹, VASP's lay within 9 cm⁻¹ of it."}, "notes": ["The force constants are from frozen waves at 8 distinct wavevectors, on a superlattice that is at least 10 Å across. The softest waves were calculated again with more k-points.", "The electrons are smeared by 0.15 eV, which weakens any anomaly that comes from the Fermi surface.", "The zone's boundary is listed only where a wave doubles the cell.", "r²SCAN can invent an imaginary mode in a magnetic metal: in our test it gave a stable ferromagnet (hcp Co) a large one, in two programs.", "The k-points can move a metal's low modes far: in our tests a denser mesh raised one by half in one metal, and made a large imaginary one real in another.", "The spectrum is that of this magnetic state, and weak moments that the real metal lacks could hide an instability.", "The dispersion's lines are in the reciprocal axes of the conventional cell, and run from Γ up to the wave that doubles the primitive cell. A point with * is interpolated, which is least sure for the lowest branches, and can make a real mode imaginary.", "A negative frequency is an imaginary one.", "Wavevectors q are in the reciprocal axes of the conventional cell.", "The remaining notes are on the crystal's structure and ground state.", "A non-collinear magnetic order, of which none was calculated, may be lower.", "Without a U, r²SCAN can turn an insulating oxide or halide with moments into a metal.", "r²SCAN can give a metal moments that are too large, or that the real one lacks, and can choose the wrong order."], "caution": "Some of these results are doubtful; see the notes after them.", "values": {"has_imaginary_modes": null, "highest_frequency_cm-1": 727, "optical_frequencies_at_gamma_cm-1": [35, 89, 92, 112, 118, 121, 145, 155, 155, 164, 182, 183, 184, 187, 195, 204, 208, 223, 241, 243, 250, 254, 263, 269, 273, 280, 281, 281, 282, 287, 307, 311, 327, 331, 338, 342, 342, 342, 353, 353, 355, 369, 373, 375, 392, 404, 408, 409, 421, 425, 440, 446, 451, 474, 478, 495, 495, 503, 512, 520, 522, 536, 576, 581, 585, 617, 618, 633, 647, 652, 683, 686, 687, 717, 722], "frequencies_at_zone_boundary_cm-1": {"q = (1/2, 0, 0)": [-2, 87, 98, 105, 107, 111, 123, 134, 135, 139, 145, 148, 150, 152, 176, 186, 188, 189, 191, 196, 227, 230, 238, 246, 253, 253, 253, 260, 270, 276, 281, 290, 300, 307, 308, 323, 323, 324, 350, 352, 358, 362, 364, 371, 374, 382, 385, 396, 401, 411, 418, 424, 430, 442, 455, 458, 471, 489, 501, 511, 522, 525, 536, 547, 550, 567, 575, 577, 577, 595, 628, 646, 671, 681, 689, 696, 714, 727], "q = (1/2, 0, 1/2)": [23, 81, 88, 91, 92, 113, 118, 121, 133, 137, 140, 145, 158, 177, 183, 183, 190, 198, 209, 210, 213, 224, 244, 251, 252, 257, 264, 268, 274, 275, 278, 285, 303, 305, 307, 311, 323, 341, 345, 346, 347, 356, 357, 371, 374, 383, 390, 395, 400, 407, 414, 424, 429, 430, 446, 456, 457, 496, 497, 511, 518, 523, 529, 547, 570, 572, 574, 576, 580, 614, 631, 653, 662, 687, 689, 697, 712, 726], "q = (0, 0, 1/2)": [29, 62, 77, 92, 92, 96, 103, 114, 130, 144, 148, 156, 160, 164, 166, 181, 182, 202, 207, 213, 215, 215, 231, 238, 240, 260, 262, 273, 292, 293, 294, 298, 302, 307, 315, 322, 323, 325, 326, 338, 344, 352, 361, 368, 372, 380, 387, 393, 406, 411, 411, 417, 422, 436, 447, 455, 473, 483, 494, 497, 501, 515, 534, 539, 549, 560, 569, 589, 601, 619, 632, 650, 650, 672, 684, 691, 721, 726], "q = (0, 1/2, 0)": [68, 68, 83, 83, 103, 103, 139, 139, 151, 151, 171, 171, 183, 183, 195, 195, 200, 200, 219, 219, 228, 228, 245, 245, 256, 256, 272, 272, 285, 285, 294, 294, 301, 301, 302, 302, 315, 315, 326, 326, 351, 351, 362, 362, 371, 371, 386, 386, 394, 394, 406, 406, 413, 413, 439, 439, 486, 486, 496, 496, 512, 512, 565, 565, 595, 595, 601, 601, 632, 632, 638, 638, 670, 670, 679, 679, 704, 704], "q = (0, 1/2, 1/2)": [93, 93, 97, 97, 122, 122, 134, 134, 149, 149, 157, 157, 177, 177, 194, 194, 203, 203, 213, 213, 219, 219, 240, 240, 250, 250, 269, 269, 280, 280, 292, 292, 304, 304, 315, 315, 317, 317, 334, 334, 352, 352, 358, 358, 373, 373, 387, 387, 392, 392, 400, 400, 422, 422, 437, 437, 487, 487, 506, 506, 525, 525, 562, 562, 589, 589, 601, 601, 630, 630, 637, 637, 663, 663, 681, 681, 711, 711], "q = (1/2, 1/2, 1/2)": [94, 94, 102, 102, 114, 114, 135, 135, 152, 152, 165, 165, 179, 179, 197, 197, 216, 216, 225, 225, 230, 230, 240, 240, 248, 248, 270, 270, 274, 274, 285, 285, 300, 300, 308, 308, 325, 325, 331, 331, 348, 348, 369, 369, 381, 381, 389, 389, 394, 394, 409, 409, 414, 414, 432, 432, 472, 472, 518, 518, 543, 543, 574, 574, 586, 586, 589, 589, 626, 626, 643, 643, 678, 678, 683, 683, 704, 704], "q = (1/2, 1/2, 0)": [96, 96, 110, 110, 124, 124, 138, 138, 140, 140, 160, 160, 189, 189, 196, 196, 201, 201, 221, 221, 228, 228, 234, 234, 244, 244, 266, 266, 277, 277, 295, 295, 302, 302, 313, 313, 326, 326, 337, 337, 343, 343, 361, 361, 381, 381, 390, 390, 398, 398, 411, 411, 422, 422, 435, 435, 487, 487, 512, 512, 548, 548, 564, 564, 578, 578, 591, 591, 615, 615, 650, 650, 668, 668, 687, 687, 709, 709]}, "dispersion_cm-1": {"(ζ, 0, 0)": {"ζ = 0": [0, 0, 0, 35, 89, 92, 112, 118, 121, 145, 155, 155, 164, 182, 183, 184, 187, 195, 204, 208, 223, 241, 243, 250, 254, 263, 269, 273, 280, 281, 281, 282, 287, 307, 311, 327, 331, 337, 341, 342, 342, 353, 353, 355, 369, 373, 375, 392, 404, 408, 409, 421, 425, 440, 446, 451, 474, 478, 495, 495, 503, 512, 520, 522, 536, 576, 581, 585, 617, 618, 633, 647, 652, 683, 686, 687, 717, 722], "ζ = 1/4*": [24, 62, 62, 93, 97, 99, 101, 112, 129, 140, 146, 150, 156, 171, 182, 189, 192, 196, 213, 215, 222, 224, 238, 239, 252, 260, 261, 265, 272, 275, 290, 292, 301, 301, 306, 322, 327, 332, 343, 348, 357, 359, 364, 364, 370, 377, 384, 385, 404, 408, 410, 424, 429, 436, 442, 467, 472, 487, 498, 501, 502, 521, 524, 536, 544, 571, 574, 581, 605, 608, 630, 652, 661, 677, 683, 704, 710, 725], "ζ = 1/2": [-2, 87, 98, 105, 107, 111, 123, 134, 135, 139, 145, 148, 150, 152, 176, 186, 188, 189, 191, 196, 227, 230, 238, 246, 253, 253, 253, 260, 270, 276, 281, 290, 300, 307, 308, 323, 323, 324, 350, 352, 358, 362, 364, 371, 374, 382, 385, 396, 401, 411, 418, 424, 430, 442, 455, 458, 471, 489, 501, 511, 522, 525, 536, 547, 550, 567, 575, 577, 577, 595, 628, 646, 671, 681, 689, 696, 714, 727]}, "(0, ζ, 0)": {"ζ = 0": [0, 0, 0, 35, 89, 92, 112, 118, 121, 145, 155, 155, 164, 182, 183, 184, 187, 195, 204, 208, 223, 241, 243, 250, 254, 263, 269, 273, 280, 281, 281, 282, 287, 307, 311, 327, 331, 337, 341, 342, 342, 353, 353, 355, 369, 373, 375, 392, 404, 408, 409, 421, 425, 440, 446, 451, 474, 478, 495, 495, 503, 512, 520, 522, 536, 576, 581, 585, 617, 618, 633, 647, 652, 683, 686, 687, 717, 722], "ζ = 1/4*": [39, 43, 77, 84, 97, 101, 105, 111, 150, 156, 163, 164, 166, 170, 187, 188, 192, 198, 204, 222, 239, 241, 244, 257, 261, 261, 263, 268, 269, 286, 287, 291, 292, 302, 310, 317, 322, 329, 332, 342, 346, 348, 351, 361, 371, 380, 380, 383, 396, 399, 411, 414, 420, 422, 442, 446, 480, 481, 496, 504, 512, 519, 532, 544, 563, 586, 588, 601, 616, 620, 636, 642, 656, 679, 686, 686, 713, 714], "ζ = 1/2": [68, 68, 83, 83, 103, 103, 139, 139, 151, 151, 171, 171, 183, 183, 195, 195, 200, 200, 219, 219, 228, 228, 245, 245, 256, 256, 272, 272, 285, 285, 294, 294, 301, 301, 302, 302, 315, 315, 326, 326, 351, 351, 362, 362, 371, 371, 386, 386, 394, 394, 406, 406, 413, 413, 439, 439, 486, 486, 496, 496, 512, 512, 565, 565, 595, 595, 601, 601, 632, 632, 638, 638, 670, 670, 679, 679, 704, 704]}, "(0, 0, ζ)": {"ζ = 0": [0, 0, 0, 35, 89, 92, 112, 118, 121, 145, 155, 155, 164, 182, 183, 184, 187, 195, 204, 208, 223, 241, 243, 250, 254, 263, 269, 273, 280, 281, 281, 282, 287, 307, 311, 327, 331, 337, 341, 342, 342, 353, 353, 355, 369, 373, 375, 392, 404, 408, 409, 421, 425, 440, 446, 451, 474, 478, 495, 495, 503, 512, 520, 522, 536, 576, 581, 585, 617, 618, 633, 647, 652, 683, 686, 687, 717, 722], "ζ = 1/4*": [28, 41, 45, 64, 97, 104, 109, 115, 118, 130, 153, 155, 162, 177, 177, 188, 189, 200, 201, 211, 223, 227, 229, 243, 251, 260, 267, 270, 280, 285, 287, 299, 301, 307, 310, 324, 328, 332, 334, 340, 343, 355, 357, 359, 368, 378, 383, 394, 405, 407, 410, 421, 422, 440, 446, 453, 477, 484, 487, 500, 502, 516, 517, 529, 542, 571, 575, 588, 609, 620, 631, 648, 652, 676, 686, 691, 718, 724], "ζ = 1/2": [29, 62, 77, 92, 92, 96, 103, 114, 130, 144, 148, 156, 160, 164, 166, 181, 182, 202, 207, 213, 215, 215, 231, 238, 240, 260, 262, 273, 292, 293, 294, 298, 302, 307, 315, 322, 323, 325, 326, 338, 344, 352, 361, 368, 372, 380, 387, 393, 406, 411, 411, 417, 422, 436, 447, 455, 473, 483, 494, 497, 501, 515, 534, 539, 549, 560, 569, 589, 601, 619, 632, 650, 650, 672, 684, 691, 721, 726]}}, "density_of_states": {"bin_width_cm-1": 40, "percent_of_modes": [0, 2, 7, 6, 7, 7, 8, 9, 8, 8, 7, 2, 5, 4, 6, 4, 4, 5, 1], "percent_imaginary": "<0.1"}, "mean_frequency_cm-1": null, "zero_point_energy_meV_per_atom": null, "vibrational_entropy_J_per_K_mol_atoms": null, "isochoric_heat_capacity_J_per_K_mol_atoms": null}, "structure": {"cell": {"a": 5.444, "b": 7.406, "c": 7.882, "beta": 94}, "sites": [["Sr", "2e", 0.0367, 0.25, 0.4384], ["Ru", "2a", 0, 0, 0], ["Ru", "4f", 0.4672, 0.0019, 0.6951], ["O", "2e", 0.0685, 0.25, 0.99], ["O", "2e", 0.3815, 0.25, 0.6828], ["O", "2e", 0.4478, 0.25, 0.301], ["O", "4f", 0.1646, 0.5472, 0.7913], ["O", "4f", 0.2829, 0.5361, 0.4736], ["O", "4f", 0.3012, 0.5372, 0.1244]], "relaxed_in": "r²SCAN", "starting_structure": "a calculated one from the Alexandria database"}, "ground_state": {"method": "r²SCAN", "program": "our DFT code", "energy_above_hull_meV_per_atom": 53, "magnetic_order": "antiferromagnetic"}, "notes_on_the_results": {"notes": ["It isn't settled whether any mode is imaginary. The lowest calculated mode is 2i cm⁻¹ at q = (1/2, 0, 0). That mode's stiffness is within the calculation's noise of zero. It has 99% of its kinetic energy on Ru, and moves the atoms mostly along b. Ru moves furthest.", "The sums over the modes don't count as values, since they need every mode to be real, which is in doubt. The sums over the zone give a mean frequency of 359 cm⁻¹, a zero-point energy of 66.7 meV per atom, and at 298 K an entropy of 18.4 and a heat capacity of 19.1 J/(K·mol of atoms).", "It's calculated as a metal, without LO–TO splitting, so if the real crystal has a gap, the top of each band of modes may be too low.", "The forces are those of its calculated antiferromagnetic order at 0 K.", "The remaining notes are on the crystal's structure and ground state.", "The ground state leaves out spin–orbit coupling, which is strong on Ru, and can change or remove the moments, and with them the order and any gap."]}, "run_times": {"this_property": ["Our DFT code, r²SCAN single point, 197 runs (spin-polarised): from 45 s (52 atoms, 64 k-points) to 3.7 min (104 atoms, 32 k-points) on 16 vCPUs, summing to 7.2 h.", "Our DFT code, r²SCAN single point, 46 runs (104 atoms, 80 k-points, spin-polarised): 3.1 to 4.5 min each on 32 vCPUs (AMD EPYC), summing to 2.7 h.", "phonopy, phonon spectrum and thermal properties from given force constants (26 atoms): 4 s on 4 vCPUs (Intel Xeon).", "phonopy, phonon density of states from given force constants (26 atoms): 1 s on 4 vCPUs (AMD EPYC).", "phonopy, phonon dispersion from given force constants (26 atoms): 1 s on 4 vCPUs (Intel Xeon).", "Together these used 202 vCPU-hours."]}}